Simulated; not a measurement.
{"formula": "W2Fe3Co", "space_group": "P6_3/mmc", "property": "electric field gradients and quadrupole couplings", "method": {"name": "r²SCAN", "program": "dft", "known_error": "In our tests on 74 crystals, none a known magnet or with a U, 83 quadrupole couplings lay typically 10% from the measured ones, but small ones can be far off, and in four salts with nearly degenerate d orbitals Fe's Mössbauer splittings were mostly 1.6 to 3 times too large."}, "notes": ["The gradients are for atoms at rest. Vzz is the tensor's principal value of largest size. A coupling is the size of eQVzz/h, for the isotope's tabulated quadrupole moment Q (Stone, IAEA, INDC(NDS)-0833, 2021).", "Spin–orbit coupling is left out, which can move the gradients at and beside W. In our tests it moved some heavy elements' by next to nothing, and Bi's in Bi₂Se₃ by over half.", "We haven't compared a gradient at W with measurement, so the known error doesn't cover it.", "The gradients are those of the magnetic state, whose order, uneven filling of the orbitals or slight distortion can give a site a gradient or an asymmetry that the structure's symmetry forbids. Where it makes a site's atoms differ, the largest is given. An NQR line leaves out the hyperfine field of that order, which would split it.", "The remaining notes are on the crystal's structure and ground state.", "r²SCAN puts the magnetic metals Cr, Fe and Co too low in energy beside many of their compounds, so one that has been made can seem unstable, most of all where that element is among its competing phases.", "r²SCAN can give a metal moments that are too large, or that the real one lacks, and can choose the wrong order."], "caution": "Some of these results are doubtful; see the notes after them.", "values": {"sites": {"W": {"Vzz_1e21_V_per_m2": -4.12, "asymmetry": 0.0}, "Fe": {"Vzz_1e21_V_per_m2": -2.66, "asymmetry": 0.53}, "Co": {"Vzz_1e21_V_per_m2": -5.11, "asymmetry": 0.0, "Vzz_axis": "along c", "isotope": "59Co", "quadrupole_coupling_size_MHz": 51.9, "highest_NQR_line_MHz": 11.1}}}, "structure": {"cell": {"a": 4.768, "c": 7.741}, "sites": [["W", "4f", "1/3", "2/3", 0.0585], ["Fe", "6h", 0.8305, 0.661, 0.25], ["Co", "2a", 0, 0, 0]], "relaxed_in": "r²SCAN", "starting_structure": "a calculated one from the Alexandria database"}, "ground_state": {"method": "r²SCAN", "program": "dft", "energy_above_hull_meV_per_atom": 197, "magnetic_order": "ferromagnetic"}, "notes_on_the_results": {"notes": ["By Löwdin's projections, Co's d orbitals hold 7.72 electrons, and dxy + dx²−y² − (dxz + dyz)/2 − dz² is −0.10, with z along the axis of Vzz. These counts move charge from anions to cations, so they compare only between sites with like neighbours, and to about 0.03 electron. A positive imbalance makes Vzz more positive, but uneven p orbitals, which aren't counted, often outweigh it.", "At W and Fe, a coarser mesh of k-points may change the gradient by up to a quarter, or by 0.04 × 10²¹ V/m² where it is small."]}, "run_times": {"this_property": ["r²SCAN single point with electric field gradients, 2 runs (12 atoms, spin-polarised): 14 s (847 k-points) and 21 s (1,764 k-points) on 16 vCPUs (AMD EPYC).", "r²SCAN single point (12 atoms, 847 k-points, spin-polarised): 31 s on 16 vCPUs (Intel Xeon).", "Together these used 18 vCPU-minutes."]}}